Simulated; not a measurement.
{"property": "how strain changes a hop's barrier", "host": "anatase TiO2", "formula": "TiO2", "defect": "an interstitial Si", "symbol": "Si_i", "method": "Plane-wave PAW DFT, in a supercell of 162 sites with one k-point away from Γ, Gaussian smearing of 0.01 eV and no symmetry, at 0 K and without vibrations, dispersion or spin–orbit coupling. The starts are the lowest form and the highest saddle of the lowest path for long-range travel that a search with elastic bands had found in r²SCAN, without strain and with an older build. r²SCAN relaxed the atoms to 0.005 eV/Å without strain, and to 0.01 at each strain of the series. The saddle, to twice those forces, came from a minimum-mode search that tested its curvature and order once but not its ends, and was mostly followed by relaxations across that mode and our own Newton steps along it. HSE06 and PBEsol each moved the atoms again, without strain. Each method has its own lattice and elastic constants, and its cutoff's middle is 570 eV in r²SCAN, 510 eV in HSE06 and 510 eV in PBEsol. Each relaxed cell was searched for lower electronic states. A strained one starts from the unstrained structure and magnetic order, so another form may come lower under strain. Dipoles come from the stress less the perfect supercell's, averaged over the defect's own symmetry. Charged formation energies have Kumagai and Oba's correction, with r²SCAN's static permittivity and its slope in the strain. Their dipoles take the band edge's own slope, in place of the program's estimated offset. A barrier is a plain difference of energies.", "known_error": "This kind missed its check against measurements. The main methods missed five measured migration volumes, all small, by 93% of their mean size on average. Only one was in a host with a gap, germanium, where r²SCAN has the right sign but over twice the size. No saddle's anisotropy was checked. A migration volume can depend on the supercell's size, mostly in oxides and Ge. In r²SCAN a larger supercell changed 13 of 77 migration volumes by over 10% and 0.5 Å³, with a median of 19% among those. Ten of them were among the 32 in oxides, and two among the five in Ge.", "definitions": "Strain and stress are positive in tension. The conventional cell's a lies along x and its b in the plane of x and y, and tensors are listed as xx, yy, zz, yz, xz and xy. The elastic dipole is minus the formation energy's slope in the strain, with the atoms' chemical potentials fixed. The relaxation volume is that energy's slope in the pressure, where 1 Å³ is 6.24 meV/GPa. It's the crystal's change of volume at a fixed number of sites. An atom's listed neighbours are only its nearest, and may leave out bonds that are over about a tenth longer. A charged defect's values depend on where its electrons go, and have the Fermi level tied to the valence band's top unless they name the conduction band. Where a strain splits either edge, dipoles and slopes take its mean. The barrier is the saddle's energy over the lowest form's, which needn't lie beside it, and leaves out the defect's formation. The migration dipole is the saddle's less the mean over the lowest form's orientations, and a positive migration volume means that pressure raises the barrier. Under biaxial strain the crystal is a film on the named plane with a free face, and under uniaxial stress a bar along the named direction with free sides, both by linear elasticity. Slopes are for the printed orientation under each equivalent plane or direction. The series takes at each sign the one that lowers the energy most, as if the defect could turn, and does so for the form and the saddle separately, so it gives the easiest copy of this hop, which needn't be enough for long-range travel. The barrier's slopes hold only while a strain splits the lowest form's orientations by less than kT.", "notes": ["This host's static permittivity grows quickly under tension, and its inverse is extrapolated linearly, so charged states' values there are less sure.", "This charge needn't be the stable one at a given Fermi level.", "In r²SCAN the correction for the charge's images gives +4 Å³ of the relaxation volume of the saddle, which is less sure for that."], "host_crystal": {"space_group": "I4_1/amd", "a_b_c_Å": {"r²SCAN": [3.777, 3.777, 9.581], "HSE06": [3.759, 3.759, 9.586], "PBEsol": [3.77, 3.77, 9.553]}, "volume_per_atom_Å3": {"r²SCAN": 11.39, "HSE06": 11.29, "PBEsol": 11.31}, "bulk_modulus_GPa": {"r²SCAN": 189, "HSE06": 201, "PBEsol": 181}, "elastic_constants_in_r²SCAN_GPa": {"C11": 363, "C12": 159, "C13": 152, "C33": 209, "C44": 51, "C66": 65}, "band_gap_eV": {"r²SCAN": 2.52, "HSE06": 3.71, "PBEsol": 2.1}, "gap_under_pressure_meV_per_GPa": {"r²SCAN": -3.4, "HSE06": -1.3, "PBEsol": -7.5}}, "lowest_form": {"charge": 4, "net_spin_μB": 0, "structure_in_r²SCAN": {"point_group_within_0.1_Å": "mm2", "in_words": "One Si lies between the sites, with 5 O at 1.68 to 1.76 Å. The host's other largest moves are O by 0.71 Å, O by 0.38 Å and O by 0.37 Å.", "nearest_atoms_Å": ["Si 0.00 0.00 0.00", "O 0.00 0.00 1.68", "O 0.00 -1.54 -0.69", "O 0.00 1.54 -0.69", "O -1.76 0.00 -0.09", "O 1.75 0.00 -0.09"]}, "Bader_charges_and_volumes_in_r²SCAN": "Si +3.33 e and 2.6 Å³; the perfect host's O -1.19 e and 13.6 Å³; the perfect host's Ti +2.37 e and 6.9 Å³", "elastic_dipole_eV": {"r²SCAN": [19.5, 18.9, 15.5, 0.0, 0.0, 0.0], "HSE06": [19.9, 19.6, 16.3, 0.0, 0.0, 0.0], "PBEsol": [19.3, 18.8, 15.2, 0.0, 0.0, 0.0]}, "relaxation_volume_Å3": {"r²SCAN": 14.2, "HSE06": 14.1, "PBEsol": 14.4}, "relaxation_volume_with_the_Fermi_level_at_the_conduction_band_Å3": {"r²SCAN": 12.0, "HSE06": 13.2, "PBEsol": 9.6}}, "saddle": {"charge": 4, "net_spin_μB": 0, "structure_in_r²SCAN": {"point_group_within_0.1_Å": "1", "in_words": "One Si lies between the sites, with 4 O at 1.69 to 1.74 Å and 1 O at 1.97 Å. The host's other largest moves are O by 0.51 Å, O by 0.43 Å and O by 0.39 Å.", "nearest_atoms_Å": ["Si 0.00 0.00 0.00", "O 0.07 1.14 -1.25", "O 0.07 -0.73 1.53", "O -1.39 -0.80 -0.61", "O 1.46 -0.75 -0.57", "O -1.46 1.05 0.79"]}, "Bader_charges_and_volumes_in_r²SCAN": "Si +3.29 e and 2.8 Å³", "elastic_dipole_eV": {"r²SCAN": [18.1, 16.3, 11.6, 0.1, 1.0, 1.1], "HSE06": [18.6, 18.0, 12.3, -0.1, 1.1, 1.1], "PBEsol": [19.5, 17.0, 12.2, 0.2, 1.0, 1.1]}, "relaxation_volume_Å3": {"r²SCAN": 11.4, "HSE06": 11.7, "PBEsol": 12.4}, "relaxation_volume_with_the_Fermi_level_at_the_conduction_band_Å3": {"r²SCAN": 9.2, "HSE06": 10.8, "PBEsol": 7.6}}, "hop": {"largest_moves_between_its_ends": "Si by (0.0, 0.9, 0.8) Å", "barrier_eV": {"r²SCAN": 1.72, "HSE06": 1.76, "PBEsol": 1.51}, "migration_dipole_eV": {"r²SCAN": [-1.1, -3.0, -4.0, 0.1, 1.0, 1.1], "HSE06": [-1.2, -1.8, -4.0, -0.1, 1.1, 1.1], "PBEsol": [0.4, -2.1, -3.0, 0.2, 1.0, 1.1]}, "migration_volume_Å3": {"r²SCAN": -2.8, "HSE06": -2.4, "PBEsol": -2.1}, "slopes_of_the_barrier": {"meV_per_%_of_biaxial_strain": {"(0 0 1)": {"r²SCAN": -17, "HSE06": -27, "PBEsol": -29}}, "meV_per_%_of_strain_under_uniaxial_stress": {"[1 0 0]": {"r²SCAN": -18, "HSE06": -14, "PBEsol": -27}, "[0 1 0]": {"r²SCAN": 4, "HSE06": -7, "PBEsol": 3}}}, "classical_rates_with_an_assumed_prefactor_of_1e13_per_s": {"at_400_°C": {"log10_of_hops_per_s": {"r²SCAN": 0.2, "HSE06": -0.2, "PBEsol": 1.7}, "factor_at_1_GPa_of_pressure": {"r²SCAN": 1.4, "HSE06": 1.3, "PBEsol": 1.3}, "range_of_the_methods_in_decades": 1.9}}}, "agreement_of_the_methods": "Each of the defect's volumes and slopes has 3 methods. Of the 7 that aren't close to zero, they agree on every sign, and their range is a median 27% of the largest size.", "series_in_r²SCAN": {"hydrostatic_pressure": {"volume_change_%": [-1.5, 0.0, 1.5], "pressure_GPa": [2.9, 0.0, -2.78], "lowest_form": {"mean_distance_from_Si_to_its_5_nearest_O_Å": [1.711, 1.714, 1.717]}, "saddle": {"mean_distance_from_Si_to_its_4_nearest_O_Å": [1.7, 1.713, 1.724]}, "barrier_eV": [1.667, 1.716, 1.767]}, "biaxial_strain_on_(0 0 1)": {"strain_%": [-2.0, -1.0, 0.0, 1.0, 2.0], "stress_GPa": [-5.89, -2.97, 0.0, 3.04, 6.17], "volume_change_per_unit_strain": 0.54, "lowest_form": {"mean_distance_from_Si_to_its_5_nearest_O_Å": [1.705, 1.71, 1.714, 1.719, 1.723]}, "saddle": {"mean_distance_from_Si_to_its_4_nearest_O_Å": [1.687, 1.699, 1.713, 1.727, 1.735]}, "barrier_eV": [1.733, 1.731, 1.716, 1.699, 1.686]}, "uniaxial_stress_along_[1 0 0]_unless_another_is_named": {"strain_%": [-1.0, 0.0, 1.0], "stress_GPa": [-2.46, 0.0, 2.42], "volume_change_per_unit_strain": 0.22, "lowest_form": {"direction": ["[0 1 0]", null, "[1 0 0]"], "mean_distance_from_Si_to_its_5_nearest_O_Å": [1.713, 1.714, 1.717]}, "saddle": {"direction": ["[0 1 0]", null, "[1 0 0]"], "mean_distance_from_Si_to_its_4_nearest_O_Å": [1.709, 1.713, 1.721]}, "barrier_eV": [1.711, 1.716, 1.705]}}, "run_times": ["r²SCAN relaxation and search for lower states of the perfect supercell, in the DFT code (162 atoms): 199 s on 8 vCPUs (AMD EPYC).", "r²SCAN relaxation and search for lower states, in the DFT code (163 atoms): 292 s on 8 vCPUs (AMD EPYC).", "r²SCAN relaxations and searches for lower states under strain of the perfect supercell, in the DFT code, 4 runs (162 atoms): 384 to 749 s each on 8 vCPUs (AMD EPYC).", "r²SCAN relaxations and searches for lower states under strain, in the DFT code (163 atoms): 2,492 s on 8 vCPUs (Intel Xeon).", "r²SCAN saddle search and search for lower states, in the DFT code (163 atoms): 1,027 s on 8 vCPUs (AMD EPYC).", "r²SCAN saddle searches and searches for lower states under strain, in the DFT code (163 atoms): 4,204 s on 8 vCPUs (Intel Xeon).", "HSE06 relaxation and search for lower states of the perfect supercell, in the DFT code (162 atoms): 39 s on one H200.", "HSE06 relaxation and search for lower states, in the DFT code (163 atoms): 2,329 s on 16 vCPUs (AMD EPYC 9755).", "HSE06 saddle search and search for lower states, in the DFT code (163 atoms): 1,260 s on 16 vCPUs (AMD EPYC).", "PBEsol relaxation and search for lower states of the perfect supercell, in the DFT code (162 atoms): 100 s on 8 vCPUs (AMD EPYC).", "PBEsol relaxation and search for lower states, in the DFT code (163 atoms): 242 s on 8 vCPUs (Intel Xeon).", "PBEsol saddle search and search for lower states, in the DFT code (163 atoms): 3,721 s on 8 vCPUs (Intel Xeon)."]}